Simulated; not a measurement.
{"film": "amorphous InGaZnO₄ (cooled at 270 K/ps)", "defect": "an oxygen vacancy", "method": "Plane-wave PAW DFT in VASP 6.6.1, with the potentials In_d, Ga_d_GW, Zn, O and H, at 450 eV, in a periodic amorphous cell of about 72 metal atoms, made self-consistent at the one k-point (¼, ¼, ¼). Each run begins with a rough one in PBEsol, which in a charged cell gives a BRMIX warning, as it starts from neutral atoms. Every run is a single point at a structure that r²SCAN relaxed in our DFT code, in a cell that a learned potential had quenched. A defect's structure is a minimum from a search about one site. It needn't be the lowest there, nor its charge the stable one. The cell has one defect for about 100 O, and a uniform background cancels any charge. Its O are matched to the perfect film's by the least movement, which also names any vacant site, and a distance from the defect is from the nearest of that site and its H. r²SCAN and LAK are meta-GGAs, and HSE06 is a screened hybrid. A hyperfine coupling, as ESR or ENDOR sees it, is between the cell's one unpaired electron and a nucleus, with the atoms at rest, scalar relativity and no spin–orbit coupling. It has an isotropic (Fermi contact) part and a dipolar one, and its principal values include both. The core's polarisation is included for O, and left out for the metals. The nuclear g-factors are 5.586 for ¹H, −0.758 for ¹⁷O, 1.231 for ¹¹⁵In, 1.344 for ⁶⁹Ga and 0.350 for ⁶⁷Zn, from PySCF's table. An atom's spin is that within its own sphere, so the atoms' spins add up to less than one, and H's small sphere holds only about 37% of a neutral H atom's. The spread is the share of the atoms over which the spin lies, by the participation ratio of their spins' sizes. The pattern's standard deviation is that in field of all the ESR lines together, resolved splittings included, from the couplings of all the cell's In, Ga and H, taken as those isotopes, over all directions, at a g of 2 and in a much greater field. It isn't one line's width, and where one nucleus gives most of it, ESR may see separate lines. In, Ga and Zn count as bonded to O within 2.65, 2.35 and 2.5 Å, and to H within 2.45, 2.2 and 2.25, and H to O within 1.3.", "film's_making": "The film is modelled by 8 cubic, periodic and stoichiometric cells of 168 atoms, with no surface and no hydrogen of their own. A learned potential cooled each from a melt, at 270 K/ps from 1,900 to 700 K, at no pressure. r²SCAN relaxed the cells to zero pressure, though a cube keeps a shear stress of about 1 GPa, and aged them: it put a vacancy (neutral, and +2) or a proton at each O, or a hydride beside each metal atom, relaxed, undid that and relaxed again, and kept any form that was over 0.04 eV lower with no O–O or metal–metal bond. A wider search can still find lower ones. A sputtered or ALD film isn't made so, and its structure may differ.", "known_errors": "Such a form is almost never the stable one, and many sites have none. Of about 2,100, 99% lay over the mean of the two neighbouring charges in HSE06, and a neutral H atom by 1.7 to 3.2 eV. In eight small radicals in r²SCAN, each element's largest principal values were on average within 3% of those of PySCF with all electrons. In another, whose spin lies in a p orbital of O, r²SCAN's isotropic part there was 50% too large, and HSE06's 4%. At a Zn with spin in its d shell, the core's term that is left out can exceed the isotropic coupling. In six defects' cells in r²SCAN, four k-points moved the largest isotropic coupling by at most 3%, though in three the gap closed, so a larger cell, which wasn't tried, might not hold the electron so. LAK's and HSE06's values are at r²SCAN's structure, and would differ at their own. No second code has repeated a film.", "lab_check": "Against the largest principal values at ten nuclei, of interstitial Zn in ZnSe, H in CaF₂, muonium in MgO and the radicals ZnH, GaO and InO, HSE06's median miss was 5%, with eight within 30%, which passes our bars of 15% and three quarters. r²SCAN's was 5%, and LAK's 6%. But the only Ga and In among them, in GaO and InO, were 46 and 68% too small in HSE06, 30 and 44% in r²SCAN, and 10 and 12% in LAK. We found no measured coupling of a vacancy, or in a film.", "series": "Hyperfine couplings: oxygen vacancies in amorphous InGaZnO₄ (cooled at 270 K/ps)", "cell": {"name": "cell 1, site 158", "atoms_with_no_defect": "In24 Ga24 Zn24 O96", "side_Å": 13.06, "film's_density_g/cm³": 5.75}, "charge": "+1", "metals_about_the_vacant_site_in_the_perfect_film": "In2Zn", "atoms_within_4_Å_of_the_defect_or_described_below,_by_their_numbers_in_this_cell,_xyz_in_Å": "the vacant site: 0.00 0.00 0.00; Zn 58: -1.26 1.43 -0.40; In 3: -1.04 -1.22 1.44; O 84: 0.19 2.36 0.56; In 12: 2.02 1.44 -0.04; O 97: 2.47 -0.61 -0.15; O 93: -0.22 -2.68 0.18; Zn 67: 1.45 -2.33 -0.66; Zn 50: 0.29 1.73 2.51; O 151: -1.14 1.68 -2.33; O 136: -2.29 -0.95 -1.95; O 158: -1.16 0.53 2.92; O 106: 2.25 0.99 2.30; O 105: 2.20 1.80 -2.15; O 102: -2.97 2.09 0.03; O 166: -0.16 -2.05 3.12; O 121: 0.80 -2.76 -2.49; Zn 56: 3.48 -0.36 1.69; O 114: -3.05 -1.98 1.42; Zn 61: -3.55 -1.64 -0.52; Ga 43: -2.59 0.59 -2.94; In 4: 0.66 1.53 -3.61; In 7: -1.10 -2.13 -3.19; O 86: 0.27 -0.51 -3.96; Ga 31: -1.09 -4.23 -0.38", "electrons": "one more than O²⁻, OH⁻, H⁻ and H₂ need", "spin's_spread": {"r²SCAN": 0.049, "LAK": 0.048, "HSE06": 0.04}, "atom_with_the_most_spin_in_its_sphere": {"r²SCAN": "In 3", "LAK": "In 3", "HSE06": "In 3"}, "nuclei,_which_are_any_H_and_the_atoms_with_the_most_spin_or_contact_density": [{"nucleus": "¹¹⁵In of atom 3", "neighbours": "O at 2.07, 2.10, 2.15 and 2.29 Å; nearest metal Zn at 3.16 Å", "from_the_defect_Å": 2.15, "in_the_perfect_film": "O at 2.07, 2.07, 2.08, 2.11 and 2.36 Å; nearest metal Zn at 3.14 Å", "moved_from_there_Å": 0.2, "spin_in_s,_p_and_d": {"r²SCAN": "0.097 0.066 0.006", "LAK": "0.103 0.072 0.003", "HSE06": "0.113 0.067 0.007"}, "isotropic_coupling_MHz": {"r²SCAN": 2971, "LAK": 2949, "HSE06": 3183}, "principal_values_MHz": {"r²SCAN": [2900, 2902, 3109], "LAK": [2872, 2876, 3098], "HSE06": [3107, 3109, 3335]}}, {"nucleus": "¹⁷O of atom 158", "neighbours_(and_how_many_O_each_metal_has)": "Ga at 1.89 Å (4 O), Zn at 1.92 Å (4 O), Zn at 2.12 Å (4 O), In at 2.29 Å (4 O)", "from_the_defect_Å": 3.18, "in_the_perfect_film": "Ga at 1.89 Å (4 O), Zn at 1.93 Å (4 O), Zn at 2.08 Å (4 O), In at 2.36 Å (5 O)", "moved_from_there_Å": 0.02, "spin_in_s,_p_and_d": {"r²SCAN": "0.009 0.064 0.000", "LAK": "0.009 0.067 0.000", "HSE06": "0.010 0.063 0.000"}, "isotropic_coupling_MHz": {"r²SCAN": -84, "LAK": -85, "HSE06": -89}, "principal_values_MHz": {"r²SCAN": [-72, -72, -109], "LAK": [-73, -73, -109], "HSE06": [-76, -76, -114]}}, {"nucleus": "⁶⁷Zn of atom 58", "neighbours": "O at 1.88, 1.95 and 1.97 Å; nearest metal Ga at 2.98 Å", "from_the_defect_Å": 1.95, "in_the_perfect_film": "O at 1.90, 1.92, 2.01 and 2.07 Å; nearest metal In at 3.03 Å", "moved_from_there_Å": 0.07, "spin_in_s,_p_and_d": {"r²SCAN": "0.027 0.031 0.007", "LAK": "0.026 0.032 0.008", "HSE06": "0.028 0.032 0.006"}, "isotropic_coupling_MHz": {"r²SCAN": 122, "LAK": 113, "HSE06": 121}, "principal_values_MHz": {"r²SCAN": [115, 116, 135], "LAK": [105, 106, 127], "HSE06": [115, 115, 134]}}, {"nucleus": "¹⁷O of atom 93", "neighbours_(and_how_many_O_each_metal_has)": "Ga at 1.86 Å (4 O), Zn at 1.90 Å (4 O), In at 2.10 Å (4 O)", "from_the_defect_Å": 2.7, "in_the_perfect_film": "Ga at 1.83 Å (4 O), Zn at 1.92 Å (4 O), In at 2.11 Å (5 O)", "moved_from_there_Å": 0.3, "spin_in_s,_p_and_d": {"r²SCAN": "0.007 0.055 0.000", "LAK": "0.007 0.058 0.000", "HSE06": "0.008 0.054 0.000"}, "isotropic_coupling_MHz": {"r²SCAN": -62.2, "LAK": -63.8, "HSE06": -64.5}, "principal_values_MHz": {"r²SCAN": [-51.5, -51.6, -83.6], "LAK": [-53.4, -53.5, -84.5], "HSE06": [-53.6, -53.8, -86.0]}}, {"nucleus": "⁶⁹Ga of atom 31", "neighbours": "O at 1.82, 1.86, 1.86 and 1.86 Å; nearest metal Zn at 2.97 Å", "from_the_defect_Å": 4.38, "in_the_perfect_film": "O at 1.82, 1.83, 1.87 and 1.90 Å; nearest metal Zn at 2.97 Å", "moved_from_there_Å": 0.1, "spin_in_s,_p_and_d": {"r²SCAN": "0.002 0.002 0.002", "LAK": "0.002 0.002 0.002", "HSE06": "0.002 0.002 0.001"}, "isotropic_coupling_MHz": {"r²SCAN": 41.7, "LAK": 37.4, "HSE06": 39.2}, "principal_values_MHz": {"r²SCAN": [39.1, 39.8, 46.1], "LAK": [34.7, 35.3, 42.2], "HSE06": [36.8, 37.2, 43.7]}}, {"nucleus": "¹¹⁵In of atom 12", "neighbours": "O at 2.02, 2.10, 2.13, 2.14 and 2.40 Å; nearest metal Zn at 2.90 Å", "from_the_defect_Å": 2.48, "in_the_perfect_film": "O at 2.09, 2.13, 2.20, 2.20, 2.20 and 2.45 Å; nearest metal Zn at 2.92 Å", "moved_from_there_Å": 0.28, "spin_in_s,_p_and_d": {"r²SCAN": "0.002 0.000 0.000", "LAK": "0.001 -0.001 0.000", "HSE06": "0.002 0.000 0.000"}, "isotropic_coupling_MHz": {"r²SCAN": 50.9, "LAK": 32.7, "HSE06": 45.7}, "principal_values_MHz": {"r²SCAN": [49.5, 50.3, 53.1], "LAK": [31.2, 32.5, 34.4], "HSE06": [44.0, 44.8, 48.3]}}], "ESR_pattern's_standard_deviation_mT": {"whole": {"r²SCAN": 305.1, "LAK": 302.8, "HSE06": 326.9}, "without_the_nucleus_that_adds_most": {"r²SCAN": 7.6, "LAK": 5.4, "HSE06": 6.5}}, "run_times": ["r²SCAN single point with spin, and hyperfine couplings, in VASP (167 atoms): 2,493 s on 16 vCPUs (AMD EPYC).", "LAK single point with spin, and hyperfine couplings, in VASP (167 atoms): 3,025 s on 16 vCPUs (AMD EPYC).", "HSE06 single point with spin, and hyperfine couplings, in VASP (167 atoms): 4,857 s on 32 vCPUs (AMD EPYC)."]}